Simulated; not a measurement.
{"formula": "KSi2O4(OH)", "space_group": "C2/m", "property": "band gap under pressure", "method": {"name": "r²SCAN, from cells of slightly less and more volume with the shape and atoms relaxed, at 0 K", "program": "dft", "known_error": "In our tests of r²SCAN on nine mostly stiff crystals without moments, the gap's dE/d ln V was on average 1.0 eV from the measured one and its dE/dP 7 meV per GPa, though a soft crystal's error per GPa can be many times that."}, "notes": ["The remaining notes are on the crystal's structure and ground state.", "The gap in r²SCAN is typically 20 to 30% too narrow, by our tests."], "caution": "Some of these results are doubtful; see the notes after them.", "values": {"gap_slope_with_pressure_meV_per_GPa": 107, "gap_slope_with_log_volume_eV": -3.56, "least_direct_gap_slope_with_log_volume_eV": null, "hydrostatic_bulk_modulus_GPa": 33.2}, "structure": {"cell": {"a": 14.503, "b": 8.386, "c": 9.708, "beta": 123.23}, "sites": [["K", "2a", 0, 0, 0], ["K", "2c", 0, 0, 0.5], ["K", "4i", 0.3141, 0, 0.4779], ["H", "8j", 0.0856, 0.2323, 0.3026], ["Si", "8j", 0.0938, 0.3142, 0.7904], ["Si", "8j", 0.1947, 0.3152, 0.1739], ["O", "4i", 0.3179, 0, 0.7865], ["O", "4i", 0.3854, 0, 0.2354], ["O", "8j", 0.03, 0.2581, 0.3423], ["O", "8j", 0.1216, 0.2869, 0.9746], ["O", "8j", 0.1576, 0.1969, 0.2608], ["O", "8j", 0.1752, 0.2073, 0.7617]], "relaxed_in": "r²SCAN", "starting_structure": "a calculated one from the Materials Project"}, "ground_state": {"method": "r²SCAN", "program": "dft", "energy_above_hull_meV_per_atom": 0, "band_gap_eV": 5.5, "magnetic_order": "none"}, "notes_on_the_results": {"notes": ["With 2% less and more volume (steps of 0.02 in ln V), and the shape and atoms relaxed, the pressure changes by +0.70 and −0.63 GPa, which is a bulk modulus of 33.2 GPa. Each 1% of volume changes a by 0.31%, b by 0.29% and c by 0.48%, and the angles too.", "The r²SCAN gap changes by +70 meV when squeezed and by −72 meV when stretched, so dE/d ln V is −3.56 eV and dE/dP is 107.1 meV per GPa.", "The least direct gap changes by +62 meV when squeezed and by −81 meV when stretched. Those make no single slope. The squeezed side alone gives a dE/d ln V of −3.08 eV and the stretched side −4.05, and neither counts as a result."]}, "run_times": {"this_property": ["r²SCAN relaxation in a fixed cell, 9 runs (36 atoms, 84 k-points): from 22 s (3 steps) to 96 s (7 steps) on 16 vCPUs (AMD EPYC), summing to 6.3 min.", "r²SCAN single point with band energies, 3 runs (36 atoms, 24 k-points, bands at 51 k-points): 13 to 16 s each on 16 vCPUs (AMD EPYC), summing to 45 s.", "Together these used 1.9 vCPU-hours."]}}